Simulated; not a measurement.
{"formula": "Sr2CaTeO6", "space_group": "P2_1/c", "property": "dielectric response", "method": {"name": "r²SCAN perturbation theory, at 0 K", "program": "dft", "known_error": "In our tests against measurements, in r²SCAN, electronic permittivities of main-group and closed-shell compounds were typically 4% too high (65 crystals), and static ones under 20 were 4% off (85, mostly measured at room temperature)."}, "notes": ["The indices and the reflectance, at normal incidence, hold well below the gap and above the vibrations, and the polarisability is by Clausius and Mossotti's relation. A single permittivity is a mean over directions, and the single index and the reflectance follow from the mean electronic permittivity. The principal indices are listed lowest first, and the birefringence is their spread.", "Tensors have x along a and y in the plane of a and b, and a Born tensor is that of the atom at its site's listed position, with a row for each direction of the field. An element's sites are numbered in the structure's order.", "The listed frequencies are harmonic, at Γ and transverse, with each degenerate set given once. Stability away from Γ wasn't calculated.", "The values leave out spin–orbit coupling.", "The remaining notes are on the crystal's structure and ground state.", "The gap in r²SCAN is typically 20 to 30% too narrow, by our tests."], "values": {"static_permittivity": 13.0, "electronic_permittivity": 3.44, "ionic_permittivity": 9.58, "refractive_index": 1.85, "principal_refractive_indices": [1.848, 1.854, 1.858], "birefringence": 0.01, "reflectance_below_the_gap": 0.089, "electronic_polarisability_Å3_per_formula_unit": 14.9, "static_permittivity_tensor": [[12.3, 0, 0], [0, 13.0, 0], [0, 0, 13.7]], "electronic_permittivity_tensor": [[3.45, 0, -0.01], [0, 3.44, 0], [-0.01, 0, 3.42]], "born_charges_e": [{"site": "Sr", "mean": 2.47, "tensor": [[2.52, -0.1, -0.05], [-0.1, 2.47, 0.03], [0.02, 0.06, 2.43]]}, {"site": "Ca", "mean": 2.67, "tensor": [[2.66, -0.16, 0.23], [0.1, 2.67, 0.04], [-0.17, 0.08, 2.66]]}, {"site": "Te", "mean": 4.87, "tensor": [[4.86, -0.08, -0.12], [-0.03, 4.86, -0.07], [0.01, -0.05, 4.88]]}, {"site": "O1", "mean": -2.08, "tensor": [[-1.83, -0.06, -0.2], [-0.08, -1.69, 0.08], [-0.18, 0.06, -2.73]]}, {"site": "O2", "mean": -2.08, "tensor": [[-2.35, 0.49, 0.07], [0.48, -2.15, -0.04], [0.1, -0.05, -1.74]]}, {"site": "O3", "mean": -2.07, "tensor": [[-2.09, -0.47, 0.13], [-0.51, -2.4, 0.15], [0.13, 0.17, -1.73]]}], "infrared_active_frequencies_cm-1": [91, 110, 114, 121, 136, 144, 150, 156, 166, 237, 251, 258, 262, 269, 270, 279, 286, 295, 301, 325, 339, 379, 387, 396, 415, 424, 481, 634, 636, 644, 645, 649, 653], "permittivity_that_each_adds": [0.08, 0.36, 0.3, 0.62, 0.02, 1.25, 1.18, 1.24, 0.14, 0.2, 0.11, 0.07, 0.58, 0.58, 0.25, 0.01, 0.13, 0.05, 0.06, 0.06, 0.01, 0.5, 0.48, 0.56, 0.02, 0.01, 0.0, 0.05, 0.23, 0.22, 0.02, 0.18, 0.0], "other_optical_frequencies_cm-1": [98, 108, 112, 125, 135, 141, 149, 158, 169, 189, 231, 238, 381, 403, 419, 425, 428, 451, 591, 598, 598, 690, 726, 732], "highest_polar_longitudinal_frequency_cm-1": 735}, "structure": {"cell": {"a": 5.795, "b": 5.858, "c": 10.037, "beta": 125.04}, "sites": [["Sr", "4e", 0.258, 0.0362, 0.7499], ["Ca", "2a", 0, 0, 0], ["Te", "2d", 0.5, 0, 0.5], ["O", "4e", 0.1958, 0.0226, 0.2723], ["O", "4e", 0.273, 0.6927, 0.0379], ["O", "4e", 0.3551, 0.2342, 0.0435]], "relaxed_in": "r²SCAN", "starting_structure": "a measured one from the Crystallography Open Database"}, "ground_state": {"method": "r²SCAN", "program": "dft", "energy_above_hull_meV_per_atom": 0, "magnetic_order": "none"}, "notes_on_the_results": {"notes": ["Of the 9.58 that the ions add to the mean permittivity, 1.25 comes from the vibration at 144 cm⁻¹ (kinetic energy 48% Sr, 29% Te and 17% O), 1.24 from that at 156 cm⁻¹ (57% Sr, 19% Te and 19% O) and 1.18 from that at 150 cm⁻¹ (48% Sr, 29% Te and 20% O). The lowest vibration that adds 0.1 or more is at 110 cm⁻¹ (67% Sr, 21% Te and 11% O), and adds 0.36. The polar vibrations' mean frequency, weighted by what each adds and taken over inverse squares, is 176 cm⁻¹.", "The lowest optical vibration's kinetic energy is 68% Sr, 17% Te and 13% O, and the highest one's 100% O.", "The structure's symmetry forbids piezoelectricity."]}, "run_times": {"this_property": ["r²SCAN DFPT Γ-point phonons, permittivity and Born charges with their ground state (20 atoms, 36 k-points, further k-points of its own for the field's response): 39 s on 16 vCPUs (AMD EPYC)."]}}